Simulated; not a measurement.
{"material": "amorphous SiO₂/largely crystalline HfO₂ with an oxide layer of 75% Ti and 25% Ho", "family": "dipole layers between amorphous silica and largely crystalline hafnia", "design": {"dopant": "Ho", "codopant": "Ti", "share": 75}, "added_cations_1e14_per_cm2": {"Ho": 1.81, "Ti": 5.44}, "method": "Learned potentials made this structure. NEP89 quenched the two films, and PET-MAD relaxed them, and then, with every mass set to 25 u, melted the middle of the stack at 5000 K, held it at 3200 K for 4.5 ps, cooled it to 1400 K in 9 ps and then to 100 K, and relaxed it. r²SCAN in our DFT code at 500 eV (PAW, Γ point, dipole correction) then relaxed it for up to 12 steps, towards 0.12 eV/Å. Atoms tagged 0 stayed where the potentials put them, and those tagged 2 moved as one body. The undoped stacks' and crystalline oxides' values were calculated beforehand in our DFT code, with the same PAW files. A threshold shift is the vacuum step of a blank, which is the same stack with a layer of HfO₂, less this stack's. The learned potential is poor for open 4f shells, so it melted Y in place of Ho, and only the DFT relaxation tells the two apart. There Ho is trivalent, with its 4f electrons held in the core, so their levels are left out of the gap.", "check_against_measurements": "This method missed its check: for six elements, differences between mean shifts were 0.32 V off, where 0.25 was allowed and predicting no change gives 0.44. That supports a large change's direction, and not its size. The other quantities are unchecked. No measured shift was compared for Ho. Measured with Ti alone, in other stacks: about +0.25 V for 1 nm of its oxide (Maeng et al., Applied Physics Letters 96, 082905, 2010).", "limits": "There is no silicon channel, gate metal or fixed charge, and the layer was put at the interface by hand. The potentials have no explicit long-range electrostatics. PET-MAD's energies favour large dipoles more than r²SCAN's do, so it probably exaggerates differences between layers. The slab's free faces can set its gap. The melt's height is fixed by an assumed volume for each oxide, which the added thickness mostly repeats.", "note": "This is one small glass. Its step scatters from glass to glass by 0.6 to 1.2 V, depending on the layer, so only the mean of many is a prediction. A state's shares are as our DFT code divides it among the atoms, and another division would give other shares.", "caution": "Some of these results are doubtful; see the notes after them.", "zero_of_the_shifts": "The blank only adds HfO₂ to HfO₂, which should shift nothing, yet its vacuum step lies 0.26 ± 0.05 V from that of the stack with no layer, for an unknown cause. So the zero of these shifts is unsure by about that much, and those from the blank were mostly more negative than the measured ones. This layer's mean shift is negative from the blank and positive from the stack with no layer, so the calculation doesn't show which way it moves a threshold.", "threshold_shift_of_all_cells_V": {"mean": -0.212, "standard_error": 0.063, "cells": 127, "mean_from_the_stack_with_no_layer": 0.057}, "r2SCAN": {"vacuum_step_hafnia_less_silica_eV": -1.895, "slab_gap_eV": 3.024, "highest_filled_state_shares": {"Si": 0.02, "O": 0.95, "Hf": 0.01, "Ho": 0.01, "Ti": 0.01}, "lowest_empty_state_shares": {"Si": 0.0, "O": 0.22, "Hf": 0.08, "Ho": 0.0, "Ti": 0.7}, "threshold_shift_V": 0.934, "largest_force_left_eV_per_angstrom": 0.09, "dopants": {"Ho": {"effective_coordination_number": 5.34, "oxygen_bond_angstrom": 2.267, "share_of_its_oxygens_on_Si": 0.36, "share_of_its_oxygens_on_Hf": 0.73}, "Ti": {"effective_coordination_number": 4.52, "oxygen_bond_angstrom": 1.88, "share_of_its_oxygens_on_Si": 0.32, "share_of_its_oxygens_on_Hf": 0.6}}, "Si_O_Si_bridges": 39, "oxygens_on_one_Si": 18, "O_O_bonds": 0}, "structure_from_the_learned_potentials": {"cell_angstrom": [10.5, 10.5, 29.0], "elements": "Si O Si O O Si Si O Si O O O O Si O Si O O O O Si O Si O O Si Si Si O O O O Si O O Si O O O Si O O O Si O Si O O O O O O O Si Si O O O O O O O Si Si Si O Si O O Si O O Hf Hf Hf Hf Hf O O O Hf Hf O Hf Hf O O O O O O Hf O O O O O O Hf Hf O Hf O O O O O O Hf O O O Hf O Hf O Hf Hf O O O O O Hf O Hf O O O O O Hf Hf O Hf Hf O O O O O O O O O O O Ho O O O Ti Ho O Ti O Ti O O O O O Ti O O Ti Ti", "tags": "11110010100100000000010111100001010100101010001010110011000111111111001122212222211122112112121211111212111212122212112122121212122112212111212211111111111111111111111", "positions_angstrom": [[7.994, 5.24, 8.675], [5.213, 1.43, 12.296], [0.945, 1.692, 11.188], [6.622, 2.469, 14.288], [0.617, 8.298, 5.713], [5.634, 7.336, 8.394], [2.458, 5.217, 18.991], [6.863, 6.361, 8.844], [9.279, 10.21, 11.098], [8.092, 10.269, 7.79], [0.619, 5.64, 5.849], [4.854, 7.965, 9.654], [3.835, 1.949, 5.223], [0.667, 4.243, 6.679], [4.625, 6.351, 7.568], [8.202, 0.136, 6.195], [4.425, 3.103, 7.465], [7.179, 9.641, 5.383], [0.771, 4.534, 8.278], [8.822, 2.155, 8.424], [4.677, 1.736, 8.303], [8.528, 4.533, 10.079], [8.435, 2.931, 7.057], [2.314, 8.912, 9.684], [1.928, 4.658, 17.555], [9.927, 4.591, 11.009], [3.923, 1.158, 11.282], [1.352, 7.004, 6.309], [7.817, 1.752, 6.072], [5.42, 7.312, 5.222], [9.778, 3.491, 6.357], [10.239, 9.336, 10.129], [3.579, 0.453, 5.866], [9.699, 5.884, 15.485], [2.006, 3.444, 6.247], [3.648, 8.596, 10.562], [9.753, 10.49, 5.715], [1.272, 7.04, 7.943], [8.838, 7.93, 14.112], [5.799, 8.831, 5.788], [4.079, 10.067, 11.077], [2.869, 7.014, 5.761], [1.545, 0.941, 15.258], [7.788, 0.97, 8.838], [6.238, 1.427, 8.627], [0.658, 9.84, 6.211], [9.275, 6.116, 8.157], [2.009, 0.063, 5.656], [0.278, 5.856, 10.359], [0.725, 9.852, 7.82], [8.146, 0.61, 10.346], [4.782, 0.761, 14.836], [3.978, 0.544, 7.444], [3.627, 3.347, 6.069], [3.48, 4.621, 14.314], [1.221, 0.952, 9.754], [5.976, 8.555, 7.381], [4.214, 4.76, 5.47], [7.401, 4.099, 7.58], [9.543, 5.009, 12.526], [8.346, 9.112, 11.801], [4.072, 1.874, 9.82], [0.419, 1.743, 16.049], [0.299, 6.006, 8.748], [5.956, 1.029, 13.696], [2.444, 1.622, 11.87], [1.065, 9.875, 9.365], [4.01, 3.952, 12.958], [4.566, 9.791, 5.305], [4.319, 6.324, 5.965], [10.277, 0.75, 11.904], [0.289, 3.19, 11.041], [6.758, 4.422, 22.246], [9.345, 2.669, 23.345], [4.095, 9.671, 23.338], [1.092, 7.975, 17.883], [9.347, 9.669, 23.342], [8.198, 0.922, 23.77], [5.349, 6.17, 21.762], [2.627, 6.171, 21.958], [1.511, 4.422, 22.249], [5.813, 6.195, 19.415], [3.987, 4.844, 19.486], [7.638, 2.79, 19.007], [9.344, 6.168, 23.344], [5.389, 4.425, 23.721], [2.332, 9.614, 17.543], [4.282, 6.086, 14.2], [0.139, 7.924, 23.711], [10.5, 7.978, 19.838], [3.383, 7.597, 11.796], [1.512, 7.922, 22.241], [9.212, 1.48, 19.318], [8.197, 4.422, 23.773], [4.807, 7.927, 18.656], [0.138, 4.417, 23.719], [4.276, 8.38, 15.722], [5.906, 9.807, 17.406], [3.094, 10.174, 15.576], [0.447, 2.637, 19.471], [4.108, 0.542, 19.55], [6.76, 7.917, 22.243], [1.531, 7.072, 16.191], [2.624, 2.674, 21.961], [6.514, 1.242, 20.072], [9.329, 3.967, 19.647], [6.003, 6.074, 17.381], [0.1, 2.664, 21.763], [4.572, 2.705, 19.826], [7.879, 6.168, 21.951], [6.556, 7.92, 20.267], [5.346, 2.68, 21.762], [6.762, 0.922, 22.243], [2.624, 9.673, 21.95], [9.745, 9.923, 19.666], [5.388, 0.923, 23.71], [8.339, 2.92, 15.624], [5.876, 9.702, 19.445], [8.198, 7.915, 23.77], [7.426, 7.904, 16.408], [7.874, 2.674, 21.956], [2.948, 7.926, 23.768], [7.892, 9.721, 19.027], [4.095, 2.673, 23.348], [1.127, 0.685, 20.018], [1.509, 0.922, 22.243], [7.117, 10.416, 13.878], [2.948, 0.92, 23.769], [3.596, 1.284, 17.002], [0.097, 9.673, 21.757], [5.389, 7.922, 23.714], [8.128, 6.035, 16.943], [5.169, 2.262, 16.304], [2.948, 4.425, 23.778], [4.096, 6.172, 23.347], [9.74, 5.989, 19.775], [5.347, 9.668, 21.755], [1.935, 4.794, 14.668], [10.142, 9.479, 17.756], [6.523, 4.223, 20.12], [0.104, 6.167, 21.764], [8.124, 3.96, 17.323], [0.138, 0.917, 23.717], [7.871, 9.669, 21.961], [7.619, 4.851, 14.906], [0.838, 1.788, 17.638], [10.171, 6.234, 17.846], [8.111, 10.023, 16.763], [9.426, 1.093, 15.769], [10.417, 3.29, 15.705], [7.192, 6.504, 12.903], [2.612, 0.759, 18.527], [5.989, 4.696, 13.381], [5.563, 2.907, 18.176], [0.942, 5.369, 16.092], [4.401, 3.865, 15.485], [5.522, 7.982, 16.928], [2.257, 6.817, 19.051], [5.514, 8.519, 13.2], [7.924, 6.241, 19.016], [2.643, 2.568, 19.25], [7.189, 1.693, 16.801], [3.918, 7.88, 13.566], [2.729, 9.227, 13.912], [1.292, 4.602, 20.067], [7.386, 8.567, 13.197], [8.782, 6.109, 13.809]]}, "structure_after_r2SCAN": {"cell_angstrom": [10.5, 10.5, 29.0], "elements": "Si O Si O O Si Si O Si O O O O Si O Si O O O O Si O Si O O Si Si Si O O O O Si O O Si O O O Si O O O Si O Si O O O O O O O Si Si O O O O O O O Si Si Si O Si O O Si O O Hf Hf Hf Hf Hf O O O Hf Hf O Hf Hf O O O O O O Hf O O O O O O Hf Hf O Hf O O O O O O Hf O O O Hf O Hf O Hf Hf O O O O O Hf O Hf O O O O O Hf Hf O Hf Hf O O O O O O O O O O O Ho O O O Ti Ho O Ti O Ti O O O O O Ti O O Ti Ti", "tags": "11110010100100000000010111100001010100101010001010110011000111111111001122212222211122112112121211111212111212122212112122121212122112212111212211111111111111111111111", "positions_angstrom": [[7.994, 5.245, 8.656], [5.111, 1.519, 12.267], [0.886, 1.753, 11.185], [6.365, 2.642, 14.252], [0.617, 8.298, 5.713], [5.634, 7.336, 8.394], [1.997, 5.441, 18.942], [6.863, 6.361, 8.844], [9.251, 10.267, 11.137], [8.092, 10.269, 7.79], [0.619, 5.64, 5.849], [4.834, 7.973, 9.648], [3.835, 1.949, 5.223], [0.667, 4.243, 6.679], [4.625, 6.351, 7.568], [8.202, 0.136, 6.195], [4.425, 3.103, 7.465], [7.179, 9.641, 5.383], [0.771, 4.534, 8.278], [8.822, 2.155, 8.424], [4.677, 1.736, 8.303], [8.507, 4.546, 10.065], [8.435, 2.931, 7.057], [2.278, 8.976, 9.677], [1.409, 4.832, 17.542], [9.872, 4.652, 11.023], [3.858, 1.193, 11.24], [1.352, 7.004, 6.309], [7.817, 1.752, 6.072], [5.42, 7.312, 5.222], [9.778, 3.491, 6.357], [10.201, 9.377, 10.17], [3.579, 0.453, 5.866], [9.339, 5.923, 15.477], [2.006, 3.444, 6.247], [3.623, 8.645, 10.52], [9.753, 10.49, 5.715], [1.272, 7.04, 7.943], [8.582, 7.991, 14.18], [5.799, 8.831, 5.788], [4.08, 10.11, 11.033], [2.869, 7.014, 5.761], [1.174, 1.09, 15.152], [7.788, 0.97, 8.838], [6.238, 1.427, 8.627], [0.658, 9.84, 6.211], [9.274, 6.115, 8.136], [2.009, 0.063, 5.656], [0.244, 5.889, 10.356], [0.725, 9.852, 7.82], [8.119, 0.628, 10.351], [4.519, 0.923, 14.789], [3.978, 0.544, 7.444], [3.627, 3.347, 6.069], [3.227, 4.818, 14.253], [1.13, 1.007, 9.745], [5.976, 8.555, 7.381], [4.214, 4.76, 5.47], [7.401, 4.099, 7.58], [9.401, 5.107, 12.511], [8.309, 9.242, 11.926], [4.034, 1.914, 9.793], [0.055, 1.896, 15.953], [0.294, 6.007, 8.741], [5.756, 1.167, 13.714], [2.391, 1.65, 11.84], [1.011, 9.92, 9.372], [3.735, 4.125, 12.904], [4.566, 9.791, 5.305], [4.319, 6.324, 5.965], [10.234, 0.822, 11.924], [0.245, 3.261, 11.088], [6.187, 4.693, 22.199], [8.774, 2.94, 23.297], [3.524, 9.942, 23.29], [0.677, 8.211, 17.799], [8.776, 9.94, 23.295], [7.628, 1.194, 23.723], [4.778, 6.441, 21.714], [2.056, 6.442, 21.91], [0.94, 4.693, 22.201], [5.346, 6.448, 19.34], [3.531, 5.075, 19.408], [7.208, 3.061, 18.945], [8.774, 6.439, 23.297], [4.818, 4.696, 23.674], [1.916, 9.849, 17.422], [4.082, 6.249, 14.148], [-0.432, 8.195, 23.663], [10.172, 8.252, 19.828], [3.32, 7.666, 11.763], [0.941, 8.193, 22.194], [8.781, 1.756, 19.193], [7.626, 4.693, 23.725], [4.366, 8.176, 18.551], [-0.433, 4.688, 23.671], [3.854, 8.556, 15.656], [5.492, 10.058, 17.326], [2.762, 10.379, 15.453], [0.021, 2.894, 19.366], [3.671, 0.772, 19.435], [6.19, 8.188, 22.195], [1.119, 7.262, 16.127], [2.053, 2.945, 21.913], [6.028, 1.52, 20.013], [8.901, 4.247, 19.568], [5.587, 6.319, 17.309], [-0.471, 2.935, 21.715], [4.136, 2.944, 19.74], [7.308, 6.439, 21.903], [6.051, 8.176, 20.212], [4.775, 2.951, 21.714], [6.191, 1.193, 22.195], [2.053, 9.944, 21.902], [9.329, 10.188, 19.601], [4.817, 1.194, 23.662], [8.011, 3.145, 15.59], [5.433, 9.96, 19.356], [7.627, 8.186, 23.723], [7.035, 8.153, 16.345], [7.303, 2.945, 21.909], [2.377, 8.197, 23.72], [7.46, 9.982, 18.991], [3.524, 2.944, 23.3], [0.637, 0.965, 19.979], [0.938, 1.193, 22.196], [6.912, 10.558, 13.982], [2.377, 1.191, 23.721], [3.212, 1.503, 16.89], [-0.474, 9.944, 21.71], [4.818, 8.193, 23.666], [7.729, 6.286, 16.881], [4.838, 2.444, 16.252], [2.377, 4.696, 23.73], [3.526, 6.443, 23.299], [9.256, 6.272, 19.716], [4.776, 9.939, 21.707], [1.677, 5.032, 14.592], [9.712, 9.704, 17.709], [6.032, 4.475, 20.065], [-0.467, 6.438, 21.716], [7.731, 4.213, 17.26], [-0.433, 1.188, 23.669], [7.3, 9.94, 21.913], [7.252, 5.043, 14.805], [0.466, 1.961, 17.548], [9.678, 6.596, 17.806], [7.708, 10.265, 16.728], [9.051, 1.275, 15.724], [10.096, 3.445, 15.59], [6.996, 6.646, 12.785], [2.191, 1.006, 18.382], [5.709, 4.879, 13.234], [5.148, 3.164, 18.099], [0.608, 5.537, 15.986], [4.086, 4.04, 15.436], [5.126, 8.208, 16.856], [1.84, 7.039, 18.939], [5.349, 8.669, 13.27], [7.451, 6.487, 18.966], [2.206, 2.797, 19.169], [6.843, 1.922, 16.788], [3.716, 8.07, 13.533], [2.542, 9.468, 13.741], [0.84, 4.857, 20.028], [7.22, 8.725, 13.24], [8.514, 6.196, 13.742]]}, "notes_on_the_results": {"known_limit": "Where our DFT code holds a lanthanide's 4f shell in the core, it uses pslibrary's PAW files with an added f projector. That projector was set by agreement with VASP, so a repeat in VASP isn't wholly independent. "}, "run_times": ["melt and quench of 2 cells with the learned potential PET-MAD, 64 runs (167 atoms): 1,998 to 6,622 s each on 4 vCPUs (AMD EPYC, Intel Xeon).", "r²SCAN relaxation in our DFT code, 128 runs (167 atoms): 124 to 1,223 s each on 16 vCPUs (AMD EPYC, Intel Xeon).", "HSE06 single point in our DFT code, 4 runs (167 atoms): 518 to 1,206 s each on 16 vCPUs (AMD EPYC, Intel Xeon)."]}